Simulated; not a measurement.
{"material": "amorphous Al₆₇Si₂₇Zr₆ oxide", "nominal_atomic_percent": {"Al": 25.14, "O": 62.48, "Si": 10.13, "Zr": 2.25}, "how_its_cells_were_made": "The learned potential PET-MAD-S 1.6 cooled 6 melts of about 99 atoms (starting temperature 3500 to 4100 K) at 78 to 90 K/ps, with its pressure corrected to DFT's, to 45% of their starting temperature, and then to 300 K in a few ps. VASP, in r²SCAN+rVV10 without spin, then relaxed each glass's atoms and volume at 0 K. Springs kept the hot anions from pairing. So fast a quench leaves more disorder than a real glass has, and the composition may really crystallise or unmix.", "cell": "Number 3 of 6. One cell's values scatter about the glass's.", "atoms_in_the_cell": {"Al": 26, "O": 63, "Si": 10, "Zr": 2}, "structure": {"method": "A learned potential's quench, last relaxed in r²SCAN+rVV10 by our DFT code.", "cubic_cell_side_angstrom": 10.638, "positions_angstrom": {"Al": [[9.1, 3.24, 7.7], [2.11, 0.77, 1.42], [5.45, 7.46, 4.05], [7.04, 5.25, 4.33], [5.8, 10.36, 5.03], [9.12, 4.3, 2.75], [7.02, 2.87, 9.31], [0.96, 2.6, 3.59], [4.5, 0.56, 7.29], [8.06, 6.95, 1.87], [6.58, 5.11, 6.99], [0.18, 8.64, 6.93], [8.13, 8.85, 5.35], [2.87, 8.84, 5.97], [0.96, 9.79, 9.64], [10.08, 9.6, 1.55], [9.33, 5.97, 5.81], [3.41, 3.24, 8.23], [3.73, 3.29, 2.85], [6.82, 0.15, 9.38], [9.04, 4.31, 0.03], [5.15, 7.31, 0.81], [8.48, 0.51, 6.78], [4.81, 2.16, 10.62], [4.04, 10.13, 10.07], [10.42, 6.73, 8.83]], "O": [[3.78, 7.71, 4.92], [1.18, 2.75, 5.31], [4.73, 8.0, 2.47], [5.24, 5.66, 1.38], [4.22, 10.02, 6.02], [4.89, 3.19, 1.43], [3.06, 7.64, 7.37], [7.49, 1.13, 8.11], [7.75, 9.36, 9.5], [0.38, 4.21, 2.99], [2.68, 9.2, 9.42], [5.08, 5.85, 7.42], [6.46, 1.48, 10.48], [10.19, 1.68, 3.25], [2.88, 4.79, 3.28], [10.63, 5.07, 9.79], [10.04, 4.39, 6.65], [5.42, 10.43, 3.32], [4.05, 3.65, 6.52], [3.0, 10.13, 2.28], [5.04, 2.95, 9.06], [10.52, 9.24, 3.18], [1.17, 8.26, 5.34], [2.43, 2.11, 2.72], [8.88, 4.97, 4.33], [8.97, 3.01, 9.44], [1.8, 5.33, 5.92], [7.13, 6.88, 3.3], [6.39, 8.58, 5.08], [6.54, 3.89, 5.59], [10.31, 6.87, 7.06], [0.89, 6.75, 3.22], [0.16, 8.52, 8.79], [6.91, 7.4, 0.51], [9.7, 1.77, 6.86], [5.53, 1.43, 6.14], [0.53, 0.66, 8.96], [4.26, 7.29, 9.94], [9.1, 0.35, 1.26], [9.27, 9.5, 6.64], [8.75, 6.81, 9.4], [1.72, 5.51, 1.07], [9.4, 7.6, 4.74], [3.45, 1.03, 0.12], [3.14, 1.46, 7.84], [9.02, 5.55, 1.44], [2.77, 4.13, 9.68], [7.08, 4.22, 2.74], [1.77, 6.58, 9.31], [9.08, 8.23, 0.99], [7.58, 0.0, 5.34], [7.07, 4.14, 0.08], [4.74, 2.77, 4.09], [1.53, 3.33, 7.69], [5.06, 9.51, 0.7], [5.3, 5.77, 4.57], [7.45, 3.95, 7.92], [9.17, 3.11, 1.4], [5.16, 10.41, 8.74], [7.62, 6.19, 6.12], [0.96, 9.85, 0.72], [0.73, 1.78, 0.93], [1.58, 9.95, 6.84]], "Si": [[1.01, 4.03, 6.33], [4.51, 9.64, 2.28], [3.04, 7.61, 8.98], [5.21, 2.94, 5.57], [0.24, 7.98, 4.05], [8.13, 8.02, 10.23], [6.13, 4.35, 1.41], [1.51, 5.36, 2.67], [9.93, 1.67, 1.63], [1.63, 5.13, 10.16]], "Zr": [[3.78, 5.94, 5.97], [1.13, 1.23, 7.27]]}}, "density": {"method": "The volume that VASP's r²SCAN+rVV10 gave after the learned potential's quench.", "known_error": "It was 4% from the measured density (root mean square) in 45 oxide glasses and dense films.", "g_per_cm3": 3.0}, "thermal_conductivity": {"method": "Calculated by the harmonic theory of Allen and Feldman, in r²SCAN+rVV10 without spin, by our plane-wave PAW DFT code. That relaxed the cell's atoms again at its volume, to 0.003 eV/Å, and found its force constants by perturbation theory, at 500 eV and Γ. They were interpolated to 4×4×4 wavevectors, with the long-ranged forces of the Born charges. A mode's diffusivity sums its couplings to the others by the heat flux, and we gave that sum's delta function a Gaussian's standard deviation of 1.5 meV, which is four spacings of the lower half of the modes. The modes have Bose–Einstein statistics, and the structure is frozen at every temperature. Anharmonicity, the long free paths of sound waves, any electrons' heat and a film's interfaces are left out.", "known_error": "It usually reads low, and it failed its check on films. For about 55 bulk oxide glasses at room temperature, it gave a median 0.8 of the measured value, and 0.65 to 1.1 for eight in ten. About a quarter of those were measured as diffusivities, which we multiplied by our own heat capacities. For 19 oxide and nitride films the median was 0.8 too, but that range was 0.5 to 1.6, and it predicted the changes between one laboratory's films no better than assuming none. In–Zn and In–Ga–Zn oxides read 0.45 to 0.75, and no oxide of Hf or Zr could be checked. Other temperatures are nearly unchecked, and the cold values can be much lower still, as Si₃N₄'s was at 100 K.", "at_300_k_w_per_m_k": 1.15, "along_x_y_and_z_at_300_k_w_per_m_k": [1.18, 1.1, 1.16], "by_temperature_w_per_m_k": {"100 K": 0.477, "150 K": 0.726, "200 K": 0.912, "250 K": 1.05, "300 K": 1.15, "400 K": 1.28, "500 K": 1.35, "600 K": 1.4}}, "dielectric_response": {"method": "Perturbation theory in r²SCAN+rVV10 by our DFT code, on a shifted 2×2×2 mesh, with the ions' part from the harmonic modes at Γ. One soft mode can dominate that part in a cell.", "known_error": "These weren't themselves checked against measurements. In 356 oxide cells both constants were a median 2% above those of a method in VASP, whose static constant erred by about 25% against measured oxides. That one was 1.6 to 1.8 times too high for five of nine films with much La or Zr, and only 0.4 to 0.6 of the four highest measured constants, those of Nb₂O₅, SrTa₂O₆, LaLuO₃ and a bismuth borate.", "electronic_dielectric_constant": 2.69, "static_dielectric_constant": 6.94, "mean_born_charges_e": {"Al": 2.78, "O": -1.78, "Si": 3.16, "Zr": 4.24}}, "run_times": ["r²SCAN+rVV10 relaxation, perturbation theory with a field and Allen–Feldman sums in our DFT code (101 atoms): 390 s on 16 vCPUs (AMD EPYC)."]}